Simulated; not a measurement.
{"formula": "CoRu", "space_group": "Pmma", "property": "surface energy and work function", "of": {"face": "(0 0 1)", "termination": "Co, with Ru at 0.71 Å beneath it as cut"}, "method": {"name": "r²SCAN on a slab", "program": "dft", "known_error": "In our r²SCAN tests on four faces of Fe and Ni, work functions were 0.25 to 1.0 eV too low, and Fe's mean surface energy matched measurement; other magnets' are untested."}, "notes": ["Those differ slightly, which adds to the error of any difference between the runs, and can by itself fail a check.", "The slab was started in the crystal's magnetic order, and no other was tried at the face.", "The surface stress is rough: in our test on one face of a metal, it went from 0.8 to 1.9 N/m with the mesh and the thickness.", "The moments are sizes, for each element's outermost atoms, however deep those lie. Each is within a sphere whose radius is about 0.4 of its atom's shortest bond, so a change in that bond at the face changes the value by that alone.", "The cut breaks 36.5 Co–Ru (2.54 Å) and 18.2 Co–Co (2.53 Å) bonds per nm², for the two new faces together.", "The slab is bare and stoichiometric. A learned potential (PET-OMat) chose its cut and starting positions, from which r²SCAN relaxed it. A reconstruction may have been missed, and no other thickness was tried.", "The remaining notes are on the crystal's structure and ground state.", "r²SCAN puts the magnetic metals Cr, Fe and Co too low in energy beside many of their compounds, so one that has been made can seem unstable, most of all where that element is among its competing phases.", "r²SCAN can give a metal moments that are too large, or that the real one lacks, and can choose the wrong order."], "structure": {"cell": {"a": 4.134, "b": 2.654, "c": 4.422}, "sites": [["Co", "2e", 0.25, 0, 0.1644], ["Ru", "2f", 0.25, 0.5, 0.6747]], "relaxed_in": "r²SCAN", "starting_structure": "an ordered model of a disordered alloy, made by putting other elements into a structure from the Materials Project or the Crystallography Open Database and relaxing it with the learned potential PET-OMat", "slab": {"atoms": 16, "thickness_A": 17.7, "surface_cell": {"a": 2.65, "b": 4.13, "gamma": 90.0}}}, "values": {"surface_energy_J_per_m2": 2.59, "work_function_eV": 4.84, "tensile_surface_stress_averaged_over_directions_N_per_m": 1.4, "outer_atoms_move_out_from_slab_middle_A": {"Co": -0.09}, "moment_within_spheres_of_topmost_atoms_μB": {"Co": 1.99, "Ru": 0.31}, "their_moment_within_spheres_in_the_crystal_μB": {"Co": 1.68, "Ru": 0.31}}, "ground_state": {"method": "r²SCAN", "program": "dft", "energy_above_hull_meV_per_atom": 183, "magnetic_order": "antiferromagnetic"}, "run_times": {"this_property": ["The learned potential PET-OMat, first guess at the structure, which DFT may not use (8 atoms): 9 s on 4 vCPUs (Intel Xeon).", "The learned potential PET-OMat, screening and relaxations of candidate slabs, 3 runs (at most 96 atoms): from 35 s (1 face) to 81 s (12 faces) on 16 vCPUs (AMD EPYC), summing to 2.5 min.", "r²SCAN relaxation in a fixed cell, 2 runs (spin-polarised, cell with vacuum, 5 steps): 36 s (24 atoms, 70 k-points) and 48 s (32 atoms, 42 k-points) on 16 vCPUs (AMD EPYC).", "r²SCAN single point, 5 runs (spin-polarised): from 17 s (8 atoms, 2,352 k-points) to 52 s (16 atoms, 294 k-points, cell with vacuum) on 16 vCPUs (AMD EPYC), summing to 2.8 min.", "r²SCAN relaxation in a fixed cell (16 atoms, 126 k-points, spin-polarised, cell with vacuum, 4 steps): 2.3 min on 16 vCPUs (AMD EPYC).", "r²SCAN single point (32 atoms, 105 k-points, spin-polarised, cell with vacuum): 8.3 min on 16 vCPUs (AMD EPYC).", "Together these used 4.6 vCPU-hours.", "These runs were for 3 cuts of its faces together."]}}